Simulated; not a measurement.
{"formula": "CrNi14Si", "space_group": "P4/mmm", "property": "electric field gradients and quadrupole couplings", "method": {"name": "r²SCAN", "program": "our DFT code", "known_error": "In our tests on 74 crystals, none a known magnet or with a U, 83 quadrupole couplings lay typically 10% from the measured ones, but small ones can be far off, and in four salts with nearly degenerate d orbitals Fe's Mössbauer splittings were mostly 1.6 to 3 times too large."}, "notes": ["The gradients are for atoms at rest. Vzz is the tensor's principal value of largest size. A coupling is the size of eQVzz/h, for the isotope's tabulated quadrupole moment Q (Stone, IAEA, INDC(NDS)-0833, 2021). A site's number counts its element's sites in the structure's order.", "The gradients are those of the magnetic state, whose order, uneven filling of the orbitals or slight distortion can give a site a gradient or an asymmetry that the structure's symmetry forbids. Where it makes a site's atoms differ, the largest is given. An NQR line leaves out the hyperfine field of that order, which would split it.", "The remaining notes are on the crystal's structure and ground state.", "r²SCAN puts the magnetic metals Cr, Fe and Co too low in energy beside many of their compounds, so one that has been made can seem unstable, most of all where that element is among its competing phases.", "r²SCAN can give a metal moments that are too large, or that the real one lacks, and can choose the wrong order."], "caution": "Some of these results are doubtful; see the notes after them.", "values": {"sites": {"Cr": {"Vzz_1e21_V_per_m2": -0.44, "asymmetry": 0.0, "Vzz_axis": "along c", "isotope": "53Cr", "quadrupole_coupling_size_MHz": 1.61, "highest_NQR_line_MHz": 0.806}, "Ni1": {"Vzz_1e21_V_per_m2": 2.13, "asymmetry": 0.0, "isotope": "61Ni", "quadrupole_coupling_size_MHz": 8.35, "highest_NQR_line_MHz": 4.18}, "Ni2": {"Vzz_1e21_V_per_m2": -0.4, "asymmetry": 0.0, "isotope": "61Ni", "quadrupole_coupling_size_MHz": 1.55, "highest_NQR_line_MHz": 0.775}, "Ni3": {"Vzz_1e21_V_per_m2": -1.7, "asymmetry": 0.49, "isotope": "61Ni", "quadrupole_coupling_size_MHz": 6.64, "highest_NQR_line_MHz": 3.45}, "Ni4": {"Vzz_1e21_V_per_m2": -2.71, "asymmetry": 0.39, "isotope": "61Ni", "quadrupole_coupling_size_MHz": 10.6, "highest_NQR_line_MHz": 5.43}, "Ni5": {"Vzz_1e21_V_per_m2": 1.69, "asymmetry": 0.01, "isotope": "61Ni", "quadrupole_coupling_size_MHz": 6.62, "highest_NQR_line_MHz": 3.31}, "Si": {"Vzz_1e21_V_per_m2": -0.21, "asymmetry": 0.0}}}, "structure": {"cell": {"a": 4.939, "c": 6.98}, "sites": [["Cr", "1a", 0, 0, 0], ["Ni", "1b", 0, 0, 0.5], ["Ni", "1d", 0.5, 0.5, 0.5], ["Ni", "2e", 0, 0.5, 0.5], ["Ni", "2f", 0, 0.5, 0], ["Ni", "8r", 0.252, 0.252, 0.2512], ["Si", "1c", 0.5, 0.5, 0]], "relaxed_in": "r²SCAN", "starting_structure": "a calculated one from the Alexandria database"}, "ground_state": {"method": "r²SCAN", "program": "our DFT code", "energy_above_hull_meV_per_atom": 32, "magnetic_order": "ferrimagnetic"}, "notes_on_the_results": {"notes": ["By Löwdin's projections, Cr's d orbitals hold 5.09 electrons, and dxy + dx²−y² − (dxz + dyz)/2 − dz² is −0.03, with z along the axis of Vzz. These counts move charge from anions to cations, so they compare only between sites with like neighbours, and to about 0.03 electron. A positive imbalance makes Vzz more positive, but uneven p orbitals, which aren't counted, often outweigh it.", "The gradient at Ni1, Ni2, Ni3, Ni4 and Ni5 is less sure than the known error says. In our repeats of gradients over 0.3 × 10²¹ V/m² that passed our other checks, our DFT code's and VASP's sizes differed by over a quarter at 17 of 48 sites of Ni and 12 of 44 of Ir, against 4% of all others.", "At Ni1, Ni2, Ni3, Ni4, Ni5 and Si, a coarser mesh of k-points may change the gradient by up to a quarter, or by 0.04 × 10²¹ V/m² where it is small."]}, "run_times": {"this_property": ["Our DFT code, r²SCAN single point with electric field gradients, 2 runs (16 atoms, spin-polarised): 65 s (490 k-points) and 2.1 min (1,134 k-points) on 16 vCPUs (AMD EPYC).", "Our DFT code, r²SCAN single point (16 atoms, 1,280 k-points, spin-polarised): 2.0 min on 16 vCPUs (AMD EPYC).", "Together these used 84 vCPU-minutes."]}}